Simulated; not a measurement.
{"formula": "CaBi2Se4", "space_group": "Cmcm", "property": "refractive index and optical absorption", "method": {"name": "r²SCAN+rVV10 by independent particles, moved to HSE06's gap, without excitons, local fields, phonons or spin–orbit coupling", "program": "dft", "known_error": "In our test on PbTe, whose gap spin–orbit coupling nearly closes, this method falsely made it a solar cell of 28% efficiency."}, "notes": ["If p, d or f levels of Bi form a band edge, spin–orbit coupling mixes them, which can shrink the spread between polarisations.", "The onsets share the error of HSE06's gap. In our tests on 56 compounds of Tl, Pb or Bi, HSE06 without spin–orbit coupling missed the measured gap by 0.5 eV on average, and was usually too wide.", "Coordinates of k are in the reciprocal axes of the conventional cell.", "The remaining notes are on the crystal's structure and ground state.", "The ground state's two gaps alone don't show whether spin–orbit coupling has inverted the bands.", "Without spin–orbit coupling, the gap in r²SCAN+rVV10 of a compound of Pb, Bi or Po can be far wider than the real one, as it is in PbTe and Bi₂Te₃.", "With spin–orbit coupling a gap in r²SCAN+rVV10 is usually too narrow, unless the bands are inverted, so it needn't be nearer the real one than the gap without."], "caution": "Some of these results are doubtful; see the notes after them.", "structure": {"cell": {"a": 4.1, "b": 13.604, "c": 14.118}, "sites": [["Ca", "4c", 0, 0.1145, 0.25], ["Bi", "8f", 0, 0.3654, 0.0734], ["Se", "4a", 0, 0, 0], ["Se", "4c", 0, 0.4649, 0.25], ["Se", "8f", 0, 0.2778, 0.6214]], "relaxed_in": "r²SCAN+rVV10", "starting_structure": "a calculated one from the Alexandria database"}, "values": {"refractive_index_at_long_wavelengths": 3.63, "electronic_permittivity": 13.2, "refractive_index_at_589_nm": 5.0, "refractive_index_at_589_nm_by_polarisation": {"along a": 5.61, "along b": 4.83, "along c": 4.5}, "birefringence_at_long_wavelengths": 0.275, "birefringence_at_589_nm": 1.11, "abbe_number": null, "onset_of_direct_absorption_at_1_per_μm_eV": 1.55, "onset_above_band_gap_eV": 0.24, "onset_of_direct_absorption_at_10_per_μm_eV": 2.08, "direct_absorption_at_589_nm_per_μm": 12, "efficiency_of_an_ideal_solar_cell_0.5_μm_thick_by_direct_absorption_percent": 26.6}, "ground_state": {"method": "r²SCAN+rVV10", "program": "dft", "energy_above_hull_meV_per_atom": 63, "magnetic_order": "none"}, "notes_on_the_results": {"notes": ["Spin–orbit coupling takes much of HSE06's gap, so this spectrum, which lacks it, may be far from the real one.", "Every transition is moved up by 0.22 eV, which makes the least direct gap 1.33 eV, as in HSE06. The band gap in HSE06 is 1.30 eV, and without phonons nothing is absorbed between the two.", "The transition across r²SCAN+rVV10's least direct gap, at the zone-boundary point k = (0, 1, 0), is allowed: its Kane energy 2|p|²/m is 1.07 eV, as a mean over polarisations (0.00 along a, 3.2 along b and 0.00 along c). Another strong transition lies only 0.11 eV higher, and isn't counted.", "Some polarisation reaches 1 per μm at 1.46 eV, and at 1.69 eV all of them do, a spread of 0.23 eV. By axis, it is first reached at 1.69 eV along a, 1.46 eV along b and 1.52 eV along c.", "Up to 8 eV, the mean ε₂, smoothed by 0.1 eV, has a peak of 30 at 3.2 eV.", "Light of 589 nm lies above the direct gap, so the index there is the real part of a complex one, which we haven't tested and which can change fast with the wavelength. The mean index rises by 0.3383 from 656 to 486 nm, for an Abbe number of 11.8, which doesn't count, since the crystal absorbs at or near those wavelengths.", "Sunlight (AM1.5G) offers 35.8 mA/cm² above the band gap of 1.30 eV, of which a film 500 nm thick on a mirror, with no reflection at its front, absorbs 28.9. With only the radiative loss of a perfect absorber with that gap, a film's efficiency would be 26.6%.", "Spin–orbit coupling, which is left out, narrows the least direct gap by 0.98 eV, and may move the onsets by as much. A solar cell's efficiency could be far from this one.", "Spin–orbit coupling may invert these bands, which would make this spectrum's edge false.", "The remaining notes are on the crystal's structure and ground state.", "Another structure of this formula, one from Alexandria in space group R-3m, lies 44 meV per atom below the crystal."]}, "run_times": {"this_property": ["HSE06 single point with band energies (14 atoms, 40 k-points, bands at 3 k-points): 29 s on 32 vCPUs (Intel Xeon).", "r²SCAN+rVV10 single point with independent-particle optics (14 atoms, 48 k-points, 24-point k-mesh for the optics, 184 bands, k·p interpolation between the k-points): 3.4 min on 4 vCPUs (Intel Xeon).", "r²SCAN+rVV10 single point with independent-particle optics (14 atoms, 48 k-points, 1 k-point for the optics, 32 empty bands): 56 s on 4 vCPUs (Intel Xeon).", "Together these used 33 vCPU-minutes."]}}